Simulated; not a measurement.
{"formula": "Gd(SeO3)Cl", "space_group": "Pnma", "property": "refractive index and optical absorption", "method": {"name": "r²SCAN by independent particles, moved to HSE06's gap, without excitons, local fields, phonons or spin–orbit coupling", "program": "dft", "known_error": "We have no test on magnets, and in our tests on 54 other crystals with direct gaps over 1.2 eV, it missed the refractive index measured below the gap by 3% on average."}, "notes": ["In a magnet one shift for all transitions is crude, and those within an ion's own shell, which colour many such crystals, are missing. r²SCAN misplaces the f levels of Gd, so the transitions from or to them are unreliable.", "The onsets share the error of HSE06's gap. In our tests on 19 crystals other than halides to which it gave over 6 eV, HSE06 missed the measured gap, mostly an edge of absorption, by 0.65 eV on average, and was usually too narrow.", "Coordinates of k are in the reciprocal axes of the conventional cell.", "The remaining notes are on the crystal's structure and ground state.", "The gap in r²SCAN is typically 20 to 30% too narrow, by our tests.", "r²SCAN can choose the wrong magnetic order, or give one to a crystal that really has none."], "caution": "The crystal's structure or ground state is in some doubt; see the notes after the results.", "structure": {"cell": {"a": 7.345, "b": 7.043, "c": 8.9}, "sites": [["Gd", "4c", 0.1072, 0.25, 0.0389], ["Se", "4c", 0.2122, 0.25, 0.6318], ["Cl", "4c", 0.4416, 0.25, 0.1828], ["O", "4c", 0.2514, 0.25, 0.817], ["O", "8d", 0.1425, 0.5745, 0.0693]], "relaxed_in": "r²SCAN", "starting_structure": "a calculated one from the Materials Project"}, "values": {"refractive_index_at_long_wavelengths": 1.78, "electronic_permittivity": 3.15, "refractive_index_at_589_nm": 1.8, "refractive_index_at_589_nm_by_polarisation": {"along a": 1.75, "along b": 1.79, "along c": 1.85}, "birefringence_at_long_wavelengths": 0.09, "birefringence_at_589_nm": 0.097, "abbe_number": 45, "onset_of_direct_absorption_at_1_per_μm_eV": 6.16, "onset_above_band_gap_eV": 0.14, "onset_of_direct_absorption_at_10_per_μm_eV": 6.28, "direct_absorption_at_589_nm_per_μm": 0, "efficiency_of_an_ideal_solar_cell_0.5_μm_thick_by_direct_absorption_percent": 0.0}, "ground_state": {"method": "r²SCAN", "program": "dft", "energy_above_hull_meV_per_atom": 0, "magnetic_order": "antiferromagnetic", "kind_of_order_is_decided_in_this_method": false}, "notes_on_the_results": {"notes": ["Every transition is moved up by 1.54 eV, which makes the least direct gap 6.10 eV, as in HSE06. The band gap in HSE06 is 6.02 eV, and without phonons nothing is absorbed between the two.", "The transition across r²SCAN's least direct gap, at the zone-boundary point k = (0.5, 0, 0), is forbidden or nearly so: its Kane energy 2|p|²/m is under 0.01 eV. The first transition at that point whose mean Kane energy is 1 eV or more lies 1.29 eV higher.", "The polarisations' onsets lie close together: their spread, from where one reaches 1 per μm to where all do, is 0.03 eV.", "Up to 13 eV, the mean ε₂, smoothed, has 5 peaks, of which the lowest in energy and the most prominent are 3.6 at 7.6 eV, 4.0 at 9.2 eV, 3.5 at 11.6 eV and 3.8 at 12.6 eV.", "The remaining notes are on the crystal's structure and ground state.", "The magnetic order is undecided, since the lowest states are too close to rank with confidence."]}, "run_times": {"this_property": ["HSE06 single point with band energies (24 atoms, 3×3×3 k-mesh, bands at 7 k-points, spin-polarised): 2.9 min on 16 vCPUs (Intel Xeon).", "r²SCAN single point with independent-particle optics, 2 runs (24 atoms, 96 k-points, spin-polarised): 98 s (1 k-point for the optics, 101 empty bands) and 28 min (138 empty bands) on 16 vCPUs (AMD EPYC).", "Together these used 8.7 vCPU-hours."]}}